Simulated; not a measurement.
{"series": "Responses to fields and strains: AlN with 6 Be on cation sites and 6 X on cation sites, in a cell of 48 formula units, stress-free", "what_changes": "the element X", "about": "These values are gathered from the members' own records, and the series may have further members that aren't given here. A pair of members is compared in the methods that have both. The methods disagree on it if two put it in opposite orders, each by more than any stated margin, and it's otherwise too close to tell if one is within that margin. Signs are counted likewise. A percentage is null where the mean size is within the margin. Agreement between methods doesn't show that they're right.", "quantities": [{"quantity": "the wurtzite phase's static permittivity along c", "methods_and_checks": ["DFT, for one domain at 0 K, from structures that the learned potential PET-MAD proposed. Each functional has its own relaxations. Against measurements, the static permittivity of stress-free cells in r²SCAN+rVV10 had errors of −35 to +15% (9 values) in AlN and its alloys."], "members": [{"member": "Ti", "r²SCAN+rVV10": 12.89, "r²SCAN": 12.92, "PBEsol": 13.84, "LDA": 13.62, "HSE06": 12.81}, {"member": "Zr", "note": "Its own record lists a doubt. The wurtzite phase's ions don't respond linearly to fields of ±1 MV/cm in r²SCAN+rVV10, so its linear values may hold only for much smaller ones. The wurtzite phase's ions don't respond linearly to strains of ±0.5% in r²SCAN+rVV10, so its linear values may hold only for much smaller ones.", "r²SCAN+rVV10": 19.55, "r²SCAN": 16.02, "PBEsol": 16.26, "LDA": 15.53, "HSE06": 15.93}, {"member": "Hf", "note": "Its own record lists a doubt. The wurtzite phase's ions don't respond linearly to fields of ±1 MV/cm in r²SCAN+rVV10, so its linear values may hold only for much smaller ones.", "r²SCAN+rVV10": 15.38, "r²SCAN": 15.82, "PBEsol": 14.77, "LDA": 14.29, "HSE06": 17.44}, {"member": "Si", "r²SCAN+rVV10": 9.96, "r²SCAN": 10.02, "PBEsol": 10.57, "LDA": 10.27, "HSE06": 9.95}, {"member": "Ge", "r²SCAN+rVV10": 9.94, "r²SCAN": 9.98, "PBEsol": 10.6, "LDA": 10.29, "HSE06": 9.89}, {"member": "Sn", "r²SCAN+rVV10": 10.69, "r²SCAN": 10.73, "PBEsol": 11.4, "LDA": 11.07, "HSE06": 10.55}], "agreement": {"margin": 0.05, "all methods": {"on_each_member's_sign": {"agree": 6, "disagree": 0}, "on_each_pair's_order": {"agree": 13, "disagree": 1, "too_close_to_tell": 1}}, "r²SCAN against r²SCAN+rVV10": {"on_each_member's_sign": {"agree": 6, "disagree": 0}, "on_each_pair's_order": {"agree": 14, "disagree": 0, "too_close_to_tell": 1}, "mean_difference": -0.487, "mean_absolute_difference_as_percent_of_the_mean_size": 5.3, "mean_absolute_difference_in_changes_between_members_as_percent_of_their_mean_size": 30.0}, "PBEsol against r²SCAN+rVV10": {"on_each_member's_sign": {"agree": 6, "disagree": 0}, "on_each_pair's_order": {"agree": 14, "disagree": 0, "too_close_to_tell": 1}, "mean_difference": -0.162, "mean_absolute_difference_as_percent_of_the_mean_size": 8.7, "mean_absolute_difference_in_changes_between_members_as_percent_of_their_mean_size": 37.9}, "LDA against r²SCAN+rVV10": {"on_each_member's_sign": {"agree": 6, "disagree": 0}, "on_each_pair's_order": {"agree": 14, "disagree": 0, "too_close_to_tell": 1}, "mean_difference": -0.557, "mean_absolute_difference_as_percent_of_the_mean_size": 8.8, "mean_absolute_difference_in_changes_between_members_as_percent_of_their_mean_size": 42.4}, "HSE06 against r²SCAN+rVV10": {"on_each_member's_sign": {"agree": 6, "disagree": 0}, "on_each_pair's_order": {"agree": 13, "disagree": 1, "too_close_to_tell": 1}, "mean_difference": -0.307, "mean_absolute_difference_as_percent_of_the_mean_size": 7.6, "mean_absolute_difference_in_changes_between_members_as_percent_of_their_mean_size": 43.3}}}, {"quantity": "the wurtzite phase's e33, in C/m²", "methods_and_checks": ["DFT, for one domain at 0 K, from structures that the learned potential PET-MAD proposed. Each functional has its own relaxations. Against measurements, the constants e of stress-free cells in r²SCAN+rVV10 had errors of −13 to +24% (14 values) in AlN and its alloys."], "members": [{"member": "Ti", "r²SCAN+rVV10": 2.16, "r²SCAN": 2.06, "PBEsol": 2.33, "LDA": 2.5, "HSE06": 2.18}, {"member": "Zr", "note": "Its own record lists a doubt. The wurtzite phase's ions don't respond linearly to fields of ±1 MV/cm in r²SCAN+rVV10, so its linear values may hold only for much smaller ones. The wurtzite phase's ions don't respond linearly to strains of ±0.5% in r²SCAN+rVV10, so its linear values may hold only for much smaller ones.", "r²SCAN+rVV10": 0.77, "r²SCAN": 1.46, "PBEsol": 2.42, "LDA": 2.49, "HSE06": 1.5}, {"member": "Hf", "note": "Its own record lists a doubt. The wurtzite phase's ions don't respond linearly to fields of ±1 MV/cm in r²SCAN+rVV10, so its linear values may hold only for much smaller ones.", "r²SCAN+rVV10": 2.31, "r²SCAN": 2.24, "PBEsol": 2.55, "LDA": 2.63, "HSE06": 2.15}, {"member": "Si", "r²SCAN+rVV10": 1.26, "r²SCAN": 1.18, "PBEsol": 1.4, "LDA": 1.49, "HSE06": 1.28}, {"member": "Ge", "r²SCAN+rVV10": 1.27, "r²SCAN": 1.21, "PBEsol": 1.37, "LDA": 1.45, "HSE06": 1.29}, {"member": "Sn", "r²SCAN+rVV10": 1.55, "r²SCAN": 1.49, "PBEsol": 1.61, "LDA": 1.69, "HSE06": 1.55}], "agreement": {"margin": 0.015, "all methods": {"on_each_member's_sign": {"agree": 6, "disagree": 0}, "on_each_pair's_order": {"agree": 9, "disagree": 6}}, "r²SCAN against r²SCAN+rVV10": {"on_each_member's_sign": {"agree": 6, "disagree": 0}, "on_each_pair's_order": {"agree": 12, "disagree": 2, "too_close_to_tell": 1}, "mean_difference": 0.0533, "mean_absolute_difference_as_percent_of_the_mean_size": 11.4, "mean_absolute_difference_in_changes_between_members_as_percent_of_their_mean_size": 37.6}, "PBEsol against r²SCAN+rVV10": {"on_each_member's_sign": {"agree": 6, "disagree": 0}, "on_each_pair's_order": {"agree": 10, "disagree": 4, "too_close_to_tell": 1}, "mean_difference": 0.393, "mean_absolute_difference_as_percent_of_the_mean_size": 25.3, "mean_absolute_difference_in_changes_between_members_as_percent_of_their_mean_size": 78.7}, "LDA against r²SCAN+rVV10": {"on_each_member's_sign": {"agree": 6, "disagree": 0}, "on_each_pair's_order": {"agree": 10, "disagree": 3, "too_close_to_tell": 2}, "mean_difference": 0.488, "mean_absolute_difference_as_percent_of_the_mean_size": 31.4, "mean_absolute_difference_in_changes_between_members_as_percent_of_their_mean_size": 79.3}, "HSE06 against r²SCAN+rVV10": {"on_each_member's_sign": {"agree": 6, "disagree": 0}, "on_each_pair's_order": {"agree": 11, "disagree": 3, "too_close_to_tell": 1}, "mean_difference": 0.105, "mean_absolute_difference_as_percent_of_the_mean_size": 10.2, "mean_absolute_difference_in_changes_between_members_as_percent_of_their_mean_size": 42.2}}}, {"quantity": "the wurtzite phase's d33 with its plane clamped, in pm/V", "methods_and_checks": ["DFT, for one domain at 0 K, from structures that the learned potential PET-MAD proposed. Each functional has its own relaxations. Against measurements, the constants d of stress-free cells in r²SCAN+rVV10 had errors of −22 to +28% (9 values) in AlN and its alloys."], "members": [{"member": "Ti", "r²SCAN+rVV10": 7.51, "r²SCAN": 7.17, "PBEsol": 8.98, "LDA": 9.31, "HSE06": 7.68}, {"member": "Zr", "note": "Its own record lists a doubt. The wurtzite phase's ions don't respond linearly to fields of ±1 MV/cm in r²SCAN+rVV10, so its linear values may hold only for much smaller ones. The wurtzite phase's ions don't respond linearly to strains of ±0.5% in r²SCAN+rVV10, so its linear values may hold only for much smaller ones.", "r²SCAN+rVV10": 3.02, "r²SCAN": 5.39, "PBEsol": 9.16, "LDA": 9.0, "HSE06": 5.64}, {"member": "Hf", "note": "Its own record lists a doubt. The wurtzite phase's ions don't respond linearly to fields of ±1 MV/cm in r²SCAN+rVV10, so its linear values may hold only for much smaller ones.", "r²SCAN+rVV10": 8.13, "r²SCAN": 7.93, "PBEsol": 9.79, "LDA": 9.6, "HSE06": 7.68}, {"member": "Si", "r²SCAN+rVV10": 3.32, "r²SCAN": 3.15, "PBEsol": 4.0, "LDA": 4.04, "HSE06": 3.43}, {"member": "Ge", "r²SCAN+rVV10": 3.34, "r²SCAN": 3.2, "PBEsol": 3.9, "LDA": 3.92, "HSE06": 3.44}, {"member": "Sn", "r²SCAN+rVV10": 4.5, "r²SCAN": 4.34, "PBEsol": 5.01, "LDA": 5.0, "HSE06": 4.52}], "agreement": {"margin": 0.05, "all methods": {"on_each_member's_sign": {"agree": 6, "disagree": 0}, "on_each_pair's_order": {"agree": 9, "disagree": 4, "too_close_to_tell": 2}}, "r²SCAN against r²SCAN+rVV10": {"on_each_member's_sign": {"agree": 6, "disagree": 0}, "on_each_pair's_order": {"agree": 11, "disagree": 3, "too_close_to_tell": 1}, "mean_difference": 0.227, "mean_absolute_difference_as_percent_of_the_mean_size": 11.3, "mean_absolute_difference_in_changes_between_members_as_percent_of_their_mean_size": 35.0}, "PBEsol against r²SCAN+rVV10": {"on_each_member's_sign": {"agree": 6, "disagree": 0}, "on_each_pair's_order": {"agree": 10, "disagree": 4, "too_close_to_tell": 1}, "mean_difference": 1.84, "mean_absolute_difference_as_percent_of_the_mean_size": 37.0, "mean_absolute_difference_in_changes_between_members_as_percent_of_their_mean_size": 82.1}, "LDA against r²SCAN+rVV10": {"on_each_member's_sign": {"agree": 6, "disagree": 0}, "on_each_pair's_order": {"agree": 11, "disagree": 3, "too_close_to_tell": 1}, "mean_difference": 1.84, "mean_absolute_difference_as_percent_of_the_mean_size": 37.1, "mean_absolute_difference_in_changes_between_members_as_percent_of_their_mean_size": 81.0}, "HSE06 against r²SCAN+rVV10": {"on_each_member's_sign": {"agree": 6, "disagree": 0}, "on_each_pair's_order": {"agree": 10, "disagree": 3, "too_close_to_tell": 2}, "mean_difference": 0.428, "mean_absolute_difference_as_percent_of_the_mean_size": 11.6, "mean_absolute_difference_in_changes_between_members_as_percent_of_their_mean_size": 40.2}}}, {"quantity": "the wurtzite phase's thickness coupling kt², in %", "methods_and_checks": ["DFT, for one domain at 0 K, from structures that the learned potential PET-MAD proposed. Each functional has its own relaxations. Against measurements, the coupling of stress-free cells in r²SCAN+rVV10 had errors of −4 to +94% (7 values) in AlN and its alloys."], "members": [{"member": "Ti", "r²SCAN+rVV10": 12.4, "r²SCAN": 11.4, "PBEsol": 14.6, "LDA": 16.2, "HSE06": 12.8}, {"member": "Zr", "note": "Its own record lists a doubt. The wurtzite phase's ions don't respond linearly to fields of ±1 MV/cm in r²SCAN+rVV10, so its linear values may hold only for much smaller ones. The wurtzite phase's ions don't respond linearly to strains of ±0.5% in r²SCAN+rVV10, so its linear values may hold only for much smaller ones.", "r²SCAN+rVV10": 1.3, "r²SCAN": 5.3, "PBEsol": 13.3, "LDA": 14.0, "HSE06": 5.7}, {"member": "Hf", "note": "Its own record lists a doubt. The wurtzite phase's ions don't respond linearly to fields of ±1 MV/cm in r²SCAN+rVV10, so its linear values may hold only for much smaller ones.", "r²SCAN+rVV10": 12.1, "r²SCAN": 11.3, "PBEsol": 16.0, "LDA": 16.6, "HSE06": 9.7}, {"member": "Si", "r²SCAN+rVV10": 4.5, "r²SCAN": 4.0, "PBEsol": 5.7, "LDA": 6.2, "HSE06": 4.8}, {"member": "Ge", "r²SCAN+rVV10": 4.6, "r²SCAN": 4.2, "PBEsol": 5.4, "LDA": 5.9, "HSE06": 4.8}, {"member": "Sn", "r²SCAN+rVV10": 6.9, "r²SCAN": 6.4, "PBEsol": 7.4, "LDA": 8.0, "HSE06": 7.0}], "agreement": {"margin": 0.15, "all methods": {"on_each_member's_sign": {"agree": 6, "disagree": 0}, "on_each_pair's_order": {"agree": 10, "disagree": 5}}, "r²SCAN against r²SCAN+rVV10": {"on_each_member's_sign": {"agree": 6, "disagree": 0}, "on_each_pair's_order": {"agree": 11, "disagree": 2, "too_close_to_tell": 2}, "mean_difference": 0.133, "mean_absolute_difference_as_percent_of_the_mean_size": 17.2, "mean_absolute_difference_in_changes_between_members_as_percent_of_their_mean_size": 32.5}, "PBEsol against r²SCAN+rVV10": {"on_each_member's_sign": {"agree": 6, "disagree": 0}, "on_each_pair's_order": {"agree": 10, "disagree": 4, "too_close_to_tell": 1}, "mean_difference": 3.43, "mean_absolute_difference_as_percent_of_the_mean_size": 49.3, "mean_absolute_difference_in_changes_between_members_as_percent_of_their_mean_size": 84.1}, "LDA against r²SCAN+rVV10": {"on_each_member's_sign": {"agree": 6, "disagree": 0}, "on_each_pair's_order": {"agree": 10, "disagree": 4, "too_close_to_tell": 1}, "mean_difference": 4.18, "mean_absolute_difference_as_percent_of_the_mean_size": 60.0, "mean_absolute_difference_in_changes_between_members_as_percent_of_their_mean_size": 86.5}, "HSE06 against r²SCAN+rVV10": {"on_each_member's_sign": {"agree": 6, "disagree": 0}, "on_each_pair's_order": {"agree": 12, "disagree": 2, "too_close_to_tell": 1}, "mean_difference": 0.5, "mean_absolute_difference_as_percent_of_the_mean_size": 18.7, "mean_absolute_difference_in_changes_between_members_as_percent_of_their_mean_size": 43.4}}}, {"quantity": "the wurtzite phase's C33, in GPa", "methods_and_checks": ["DFT, for one domain at 0 K, from structures that the learned potential PET-MAD proposed. Each functional has its own relaxations. Against measurements, the stiffness of stress-free cells in r²SCAN+rVV10 had errors of −16 to +14% (19 values) in AlN and its alloys."], "members": [{"member": "Ti", "r²SCAN+rVV10": 287.0, "r²SCAN": 288.0, "PBEsol": 260.0, "LDA": 268.0, "HSE06": 283.0}, {"member": "Zr", "note": "Its own record lists a doubt. The wurtzite phase's ions don't respond linearly to fields of ±1 MV/cm in r²SCAN+rVV10, so its linear values may hold only for much smaller ones. The wurtzite phase's ions don't respond linearly to strains of ±0.5% in r²SCAN+rVV10, so its linear values may hold only for much smaller ones.", "r²SCAN+rVV10": 255.0, "r²SCAN": 272.0, "PBEsol": 264.0, "LDA": 277.0, "HSE06": 266.0}, {"member": "Hf", "note": "Its own record lists a doubt. The wurtzite phase's ions don't respond linearly to fields of ±1 MV/cm in r²SCAN+rVV10, so its linear values may hold only for much smaller ones.", "r²SCAN+rVV10": 284.0, "r²SCAN": 283.0, "PBEsol": 261.0, "LDA": 274.0, "HSE06": 280.0}, {"member": "Si", "r²SCAN+rVV10": 378.0, "r²SCAN": 375.0, "PBEsol": 351.0, "LDA": 368.0, "HSE06": 374.0}, {"member": "Ge", "r²SCAN+rVV10": 379.0, "r²SCAN": 377.0, "PBEsol": 352.0, "LDA": 370.0, "HSE06": 375.0}, {"member": "Sn", "r²SCAN+rVV10": 344.0, "r²SCAN": 342.0, "PBEsol": 322.0, "LDA": 338.0, "HSE06": 343.0}], "agreement": {"margin": 1.5, "all methods": {"on_each_member's_sign": {"agree": 6, "disagree": 0}, "on_each_pair's_order": {"agree": 11, "disagree": 3, "too_close_to_tell": 1}}, "r²SCAN against r²SCAN+rVV10": {"on_each_member's_sign": {"agree": 6, "disagree": 0}, "on_each_pair's_order": {"agree": 14, "disagree": 0, "too_close_to_tell": 1}, "mean_difference": 1.67, "mean_absolute_difference_as_percent_of_the_mean_size": 1.3, "mean_absolute_difference_in_changes_between_members_as_percent_of_their_mean_size": 11.5}, "PBEsol against r²SCAN+rVV10": {"on_each_member's_sign": {"agree": 6, "disagree": 0}, "on_each_pair's_order": {"agree": 11, "disagree": 2, "too_close_to_tell": 2}, "mean_difference": -19.5, "mean_absolute_difference_as_percent_of_the_mean_size": 7.0, "mean_absolute_difference_in_changes_between_members_as_percent_of_their_mean_size": 20.8}, "LDA against r²SCAN+rVV10": {"on_each_member's_sign": {"agree": 6, "disagree": 0}, "on_each_pair's_order": {"agree": 11, "disagree": 3, "too_close_to_tell": 1}, "mean_difference": -5.33, "mean_absolute_difference_as_percent_of_the_mean_size": 3.9, "mean_absolute_difference_in_changes_between_members_as_percent_of_their_mean_size": 22.7}, "HSE06 against r²SCAN+rVV10": {"on_each_member's_sign": {"agree": 6, "disagree": 0}, "on_each_pair's_order": {"agree": 14, "disagree": 0, "too_close_to_tell": 1}, "mean_difference": -1.0, "mean_absolute_difference_as_percent_of_the_mean_size": 1.5, "mean_absolute_difference_in_changes_between_members_as_percent_of_their_mean_size": 8.8}}}]}